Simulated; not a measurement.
{"formula": "Co2AuZn3", "space_group": "Cmmm", "property": "plasma frequency and Fermi velocity", "method": {"name": "r²SCAN", "program": "The DFT code and BoltzTraP2 26.3.1", "known_error": "In our tests on 28 metals, its plasma frequencies missed the measured ones by 13% in the median and were mostly too high, most of all in the magnets Fe and FeSn, at 1.7 and 2.6 times the measured."}, "notes": ["BoltzTraP2 interpolated the bands from 2717 irreducible k-points. The sums over the Fermi surface are at 300 K, without spin–orbit coupling. The plasma frequency is Drude's, unscreened. All electrons are taken to have one mean free path λ, which isn't calculated. Correlations that make electrons heavier are left out.", "These are the figures of the magnetic order that is given, and can change much with that order.", "The remaining notes are on the crystal's structure and ground state.", "r²SCAN puts the magnetic metals Cr, Fe and Co too low in energy beside many of their compounds, so one that has been made can seem unstable, most of all where that element is among its competing phases.", "r²SCAN can give a metal moments that are too large, or that the real one lacks, and can choose the wrong order."], "caution": "The crystal's structure or ground state is in some doubt; see the notes after the results.", "values": {"plasma_frequency_eV": 5.81, "rms_fermi_velocity_1e5_m_per_s": 8.69, "resistivity_times_mean_free_path_1e-16_ohm_m2": 14.4, "lowest_plasma_frequency_eV": 5.54, "highest_plasma_frequency_eV": 6.14, "resistivity_times_mean_free_path_along_best_axis_1e-16_ohm_m2": 14.0, "resistivity_times_mean_free_path_along_worst_axis_1e-16_ohm_m2": 14.7, "spin_polarisation_of_current_percent": 88}, "structure": {"cell": {"a": 3.839, "b": 11.66, "c": 3.586}, "sites": [["Co", "4i", 0, 0.3311, 0], ["Au", "2a", 0, 0, 0], ["Zn", "2c", 0.5, 0, 0.5], ["Zn", "4j", 0, 0.1753, 0.5]], "relaxed_in": "r²SCAN", "starting_structure": "a guess, made by putting other elements into a known structure and scaling its cell"}, "ground_state": {"method": "r²SCAN", "program": "dft", "energy_above_hull_meV_per_atom": 77, "magnetic_order": "ferromagnetic"}, "notes_on_the_results": {"notes": ["The plasma frequency is 6.14 eV along c, 5.72 along a and 5.54 along b, with a root mean square of 5.81.", "The resistivity times λ is 14.0 × 10⁻¹⁶ Ω m² along a, 14.4 along c and 14.7 along b, with a harmonic mean of 14.4.", "The mean plasma frequency is 5.64 eV for the majority spin and 1.39 eV for the minority spin, which add in squares. In these sums the two spins have 0.15 and 0.08 states per eV and atom, with root-mean-square velocities of 10.4 and 3.55 × 10⁵ m/s. With one relaxation time, the current's spin polarisation is 88%, in favour of the majority spin.", "The remaining notes are on the crystal's structure and ground state.", "The crystal's relaxation moved far from the starting structure."]}, "run_times": {"this_property": ["r²SCAN single point with band energies, 10 runs (6 atoms, 1,080 k-points, spin-polarised): from 15 s (bands at 399 k-points) to 28 s (bands at 905 k-points) on 16 vCPUs (AMD EPYC), summing to 3.3 min.", "BoltzTraP2, band interpolation and Boltzmann transport, 4 runs (6 atoms, 8 bands): from 19 s (399 irreducible k-points) to 63 s (2,717 irreducible k-points) on 4 vCPUs (AMD EPYC), summing to 2.1 min.", "Together these used 61 vCPU-minutes."]}}